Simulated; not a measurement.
{"formula": "C6H6I2N2O", "space_group": "P-1", "property": "electric field gradients and quadrupole couplings", "method": {"name": "r²SCAN+rVV10", "program": "dft", "known_error": "In our tests on 74 crystals, 83 quadrupole couplings of various elements lay typically 10% from the measured ones, and within 25% four times in five, though small ones can be far off."}, "notes": ["The gradients are for atoms at rest. Vzz is the tensor's principal value of largest size. A coupling is the size of eQVzz/h, for the isotope's tabulated quadrupole moment Q (Stone, IAEA, INDC(NDS)-0833, 2021). A site's number counts its element's sites in the structure's order.", "Spin–orbit coupling is left out, which can move the gradients at and beside I. In our tests it moved some heavy elements' by next to nothing, and Bi's in Bi₂Se₃ by over half.", "Our tests had no ²H, and no ¹⁴N in a molecule. Where water or a CH₃, NH₃ or NH₄ group turns, a measured coupling is an average, and can be far smaller.", "The remaining notes are on the crystal's structure and ground state.", "In a crystal of molecules, the gap in r²SCAN+rVV10 was typically 35 to 45% narrower than by G₀W₀ in our tests.", "With spin–orbit coupling a gap in r²SCAN+rVV10 is usually too narrow, so it needn't be nearer the real one than the gap without."], "caution": "Some of these results are doubtful; see the notes after them.", "values": {"sites": {"C1": {"Vzz_1e21_V_per_m2": 3.0, "asymmetry": 0.06}, "C2": {"Vzz_1e21_V_per_m2": 2.92, "asymmetry": 0.98}, "C3": {"Vzz_1e21_V_per_m2": -2.92, "asymmetry": 0.99}, "C4": {"Vzz_1e21_V_per_m2": 3.31, "asymmetry": 0.32}, "C5": {"Vzz_1e21_V_per_m2": 3.41, "asymmetry": 0.17}, "C6": {"Vzz_1e21_V_per_m2": 3.44, "asymmetry": 0.25}, "H1": {"Vzz_1e21_V_per_m2": 2.82, "asymmetry": 0.07, "isotope": "2H", "quadrupole_coupling_size_MHz": 0.195, "highest_NQR_line_MHz": 0.149}, "H2": {"Vzz_1e21_V_per_m2": 2.75, "asymmetry": 0.08, "isotope": "2H", "quadrupole_coupling_size_MHz": 0.19, "highest_NQR_line_MHz": 0.146}, "H3": {"Vzz_1e21_V_per_m2": 2.79, "asymmetry": 0.08, "isotope": "2H", "quadrupole_coupling_size_MHz": 0.193, "highest_NQR_line_MHz": 0.148}, "H4": {"Vzz_1e21_V_per_m2": 3.69, "asymmetry": 0.16, "isotope": "2H", "quadrupole_coupling_size_MHz": 0.255, "highest_NQR_line_MHz": 0.202}, "H5": {"Vzz_1e21_V_per_m2": 2.87, "asymmetry": 0.04, "isotope": "2H", "quadrupole_coupling_size_MHz": 0.199, "highest_NQR_line_MHz": 0.151}, "H6": {"Vzz_1e21_V_per_m2": 2.89, "asymmetry": 0.18, "isotope": "2H", "quadrupole_coupling_size_MHz": 0.2, "highest_NQR_line_MHz": 0.159}, "O": {"Vzz_1e21_V_per_m2": -14.3, "asymmetry": 0.33, "isotope": "17O", "quadrupole_coupling_size_MHz": 8.83, "highest_NQR_line_MHz": 2.6}, "N1": {"Vzz_1e21_V_per_m2": -4.63, "asymmetry": 0.18, "isotope": "14N", "quadrupole_coupling_size_MHz": 2.29, "highest_NQR_line_MHz": 1.82}, "N2": {"Vzz_1e21_V_per_m2": -6.33, "asymmetry": 0.32, "isotope": "14N", "quadrupole_coupling_size_MHz": 3.13, "highest_NQR_line_MHz": 2.6}, "I1": {"Vzz_1e21_V_per_m2": 154, "asymmetry": 0.04, "Vzz_axis": "towards a neighbouring N", "isotope": "127I", "quadrupole_coupling_size_MHz": 2560, "highest_NQR_line_MHz": 768}, "I2": {"Vzz_1e21_V_per_m2": 85.4, "asymmetry": 0.02, "Vzz_axis": "towards a neighbouring I", "isotope": "127I", "quadrupole_coupling_size_MHz": 1420, "highest_NQR_line_MHz": 426}}}, "structure": {"cell": {"a": 7.573, "b": 7.596, "c": 8.148, "alpha": 80.56, "beta": 72.32, "gamma": 86.56}, "sites": [["C", "2i", 0.0522, 0.2435, 0.4], ["C", "2i", 0.0556, 0.7145, 0.4402], ["C", "2i", 0.1381, 0.1214, 0.7017], ["C", "2i", 0.2077, 0.1339, 0.3931], ["C", "2i", 0.2482, 0.0697, 0.548], ["C", "2i", 0.3318, 0.0763, 0.2281], ["H", "2i", 0.0085, 0.294, 0.286], ["H", "2i", 0.1813, 0.6345, 0.4273], ["H", "2i", 0.1673, 0.0782, 0.8244], ["H", "2i", 0.2443, 0.2806, 0.0721], ["H", "2i", 0.3636, 0.9793, 0.549], ["H", "2i", 0.4055, 0.133, 0.9632], ["O", "2i", 0.441, 0.9499, 0.2371], ["N", "2i", 0.0108, 0.7737, 0.2945], ["N", "2i", 0.3149, 0.1639, 0.0771], ["I", "2i", 0.187, 0.6781, 0.0287], ["I", "2i", 0.3907, 0.549, 0.7163]], "relaxed_in": "r²SCAN+rVV10", "starting_structure": "a measured one from the Crystallography Open Database"}, "ground_state": {"method": "r²SCAN+rVV10", "program": "dft", "energy_above_hull_meV_per_atom": 215, "magnetic_order": "none"}, "notes_on_the_results": {"notes": ["By Löwdin's projections, I1's p orbital along the axis of Vzz holds 0.97 electrons, and the two across it 1.96 each on average; I2's p orbital along the axis of Vzz holds 1.37 electrons, and the two across it 1.96 each on average. These counts move charge from anions to cations, so they compare only between sites with like neighbours, and to about 0.03 electron. In our tests such counts followed large changes of a gradient, but not always those of about 10%.", "Where the asymmetry is near 1, Vzz's sign and axis say little."]}, "run_times": {"this_property": ["r²SCAN+rVV10 single point with electric field gradients (34 atoms, 96 k-points): 13 s on 16 vCPUs (AMD EPYC).", "r²SCAN+rVV10 single point (34 atoms, 96 k-points): 17 s on 16 vCPUs (AMD EPYC).", "Together these used 8.0 vCPU-minutes."]}}